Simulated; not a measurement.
{"material": "amorphous Mg₃₅Si₃₀B₂₇Al₈ oxide", "nominal_atomic_percent": {"Al": 3.23, "B": 10.91, "Mg": 14.14, "O": 59.6, "Si": 12.12}, "how_its_cells_were_made": "The learned potential PET-MAD-S 1.6 cooled 6 melts of about 99 atoms (starting temperature 3900 to 4200 K) at 110 to 120 K/ps, with its pressure corrected to DFT's, to 45% of their starting temperature, and then to 300 K in a few ps. VASP, in r²SCAN+rVV10 without spin, then relaxed each glass's atoms and volume at 0 K. Springs kept the hot anions from pairing. So fast a quench leaves more disorder than a real glass has, and the composition may really crystallise or unmix.", "caution": "Some of these results are doubtful; see the notes after them.", "cells": 6, "density": {"method": "The volume that VASP's r²SCAN+rVV10 gave after the learned potential's quench.", "known_error": "It was 4% from the measured density (root mean square) in 45 oxide glasses and dense films.", "g_per_cm3": 2.58}, "thermal_conductivity": {"method": "Calculated by the harmonic theory of Allen and Feldman, in r²SCAN+rVV10 without spin, by our plane-wave PAW DFT code. That relaxed each cell's atoms again at its volume, to 0.003 eV/Å, and found its force constants by perturbation theory, at 500 eV and Γ. They were interpolated to 4×4×4 wavevectors, with the long-ranged forces of the Born charges. A mode's diffusivity sums its couplings to the others by the heat flux, and we gave that sum's delta function a Gaussian's standard deviation of 1.5 meV, which is four spacings of the lower half of the modes. The modes have Bose–Einstein statistics, and the structure is frozen at every temperature. Anharmonicity, the long free paths of sound waves, any electrons' heat and a film's interfaces are left out.", "known_error": "It usually reads low, and it failed its check on films. For about 55 bulk oxide glasses at room temperature, it gave a median 0.8 of the measured value, and 0.65 to 1.1 for eight in ten. About a quarter of those were measured as diffusivities, which we multiplied by our own heat capacities. For 19 oxide and nitride films the median was 0.8 too, but that range was 0.5 to 1.6, and it predicted the changes between one laboratory's films no better than assuming none. In–Zn and In–Ga–Zn oxides read 0.45 to 0.75, and no oxide of Hf or Zr could be checked. Other temperatures are nearly unchecked, and the cold values can be much lower still, as Si₃N₄'s was at 100 K.", "numerical_tests": "In tests on three to fourteen oxide cells each, other k-points, a higher cutoff or HSE06 moved the value at 300 K by under 2%. Twice the atoms moved Al₂O₃'s by 2%, and SiO₂'s by −1 ± 8%. VASP's force constants, with our own sum, agreed within 3% in two cells.", "cautions": ["Some of these results are doubtful; see the notes after them."], "at_300_k_w_per_m_k": 0.943, "its_standard_error_over_the_cells": 0.01, "by_cell_at_300_k_w_per_m_k": {"1": 0.945, "2": 0.983, "3": 0.924, "4": 0.933, "5": 0.964, "6": 0.909}, "thermal_diffusivity_at_300_k_mm2_per_s": 0.439, "by_temperature_w_per_m_k": {"100 K": 0.47, "150 K": 0.661, "200 K": 0.791, "250 K": 0.88, "300 K": 0.943, "400 K": 1.02, "500 K": 1.07, "600 K": 1.1}, "notes_on_the_results": {"cautions": ["In cell 4, some interpolated modes away from Γ are imaginary, and are left out."]}}, "minimum_thermal_conductivity": {"method": "Cahill and Pohl's formula, for comparison, with the speeds of sound from Voigt's averages of VASP's r²SCAN+rVV10 elastic constants. For those a learned potential proposed how the ions follow a strain.", "known_error": "For about 75 oxides and nitrides, the value at 300 K was a median 1.0 times the measured one, and 0.7 to 1.6 for eight in ten. Such cells' Young's moduli average about a fifth under the measured ones, so the speeds are probably a tenth low.", "longitudinal_and_transverse_speeds_km_per_s": [6.19, 3.46], "at_300_k_w_per_m_k": 1.2, "at_high_temperature_w_per_m_k": 1.4}, "thermodynamics": {"method": "Our harmonic sums over the same r²SCAN+rVV10 modes of our DFT code, at constant volume.", "known_error": "They weren't checked against measurements. They leave out anharmonicity, expansion, the glass transition and the configurational entropy.", "heat_capacity_j_per_g_k": {"100 K": 0.293, "150 K": 0.468, "200 K": 0.613, "250 K": 0.733, "300 K": 0.831, "400 K": 0.976, "500 K": 1.07, "600 K": 1.14}, "vibrational_entropy_at_300_k_j_per_k_and_mole_of_atoms": 14.4, "zero_point_energy_mev_per_atom": 101.0}, "vibrations": {"method": "Our sums over the same harmonic r²SCAN+rVV10 modes and Allen–Feldman diffusivities of our DFT code, with the cells pooled. A participation ratio is 1 where all atoms share a mode's energy equally.", "known_error": "They weren't checked against measurements. In four cells of various glasses, VASP's wavenumbers agreed within about 5 cm⁻¹ (root mean square). So small a cell describes the lowest band poorly, and overstates a localised mode's participation ratio.", "columns": ["per cent of the modes", "their mean diffusivity in mm²/s", "per cent of the conductivity at 300 K", "their mean participation ratio at Γ", "per cent of the infrared intensity at Γ, by the Born charges of every cell"], "by_wavenumber_per_cm": {"0 to 100": [4.9, 0.887, 16.1, 0.4, 0.5], "100 to 200": [12.7, 0.634, 28.6, 0.46, 1.5], "200 to 300": [13.9, 0.5, 23.0, 0.43, 3.5], "300 to 400": [12.4, 0.397, 14.6, 0.41, 6.4], "400 to 500": [10.7, 0.332, 9.1, 0.41, 7.9], "500 to 600": [8.9, 0.226, 4.4, 0.34, 6.9], "600 to 700": [7.0, 0.137, 1.7, 0.22, 5.4], "700 to 800": [5.8, 0.116, 1.0, 0.19, 5.7], "800 to 900": [3.8, 0.07, 0.3, 0.12, 6.5], "900 to 1000": [5.4, 0.114, 0.5, 0.13, 12.6], "1000 to 1100": [5.4, 0.147, 0.5, 0.13, 13.3], "1100 to 1200": [2.8, 0.114, 0.2, 0.08, 6.7], "1200 to 1300": [2.0, 0.125, 0.1, 0.05, 7.1], "1300 to 1400": [1.4, 0.083, 0.0, 0.04, 5.5], "1400 to 1500": [1.7, 0.108, 0.0, 0.04, 6.8], "1500 to 1600": [0.6, 0.091, 0.0, 0.03, 3.0], "1600 to 1700": [0.1, 0.012, 0.0, null, 0.0], "2000 to 2100": [0.2, 0.015, 0.0, 0.02, 0.8]}}, "dielectric_response": {"method": "Perturbation theory in r²SCAN+rVV10 by our DFT code, on a shifted 2×2×2 mesh, with the ions' part from the harmonic modes at Γ. One soft mode can dominate that part in a cell, so these are medians over every cell.", "known_error": "These weren't themselves checked against measurements. In 356 oxide cells both constants were a median 2% above those of a method in VASP, whose static constant erred by about 25% against measured oxides. That one was 1.6 to 1.8 times too high for five of nine films with much La or Zr, and only 0.4 to 0.6 of the four highest measured constants, those of Nb₂O₅, SrTa₂O₆, LaLuO₃ and a bismuth borate.", "electronic_dielectric_constant": 2.47, "static_dielectric_constant": 7.11, "mean_born_charges_e": {"Al": 2.74, "B": 2.1, "Mg": 2.04, "O": -1.65, "Si": 3.09}}, "notes_on_the_results": {"caution": ["In these cells, as last relaxed in r²SCAN+rVV10 by our DFT code, boron has only two neighbours within 2 Å at 3 of 65 sites. The learned potential's fast quench often leaves such atoms, which a real glass needn't have. In r²SCAN+rVV10, cells with them typically have a harmonic mode at 1,800 to 2,100 cm⁻¹, which cells without them lack."]}, "run_times": ["r²SCAN+rVV10 relaxation, perturbation theory with a field and Allen–Feldman sums in our DFT code, 6 runs (99 atoms): 359 to 470 s each on 16 vCPUs (AMD EPYC)."]}